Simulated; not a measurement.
{"material": "amorphous Ca₀.₆Sr₀.₄O₁ on GaN", "family": "amorphous insulators on GaN and silicon carbide", "design": {"channel": "GaN", "host": "Ca", "guest": "Sr", "share": 0.4, "nitrogen": 0}, "what": "one periodic stack of partly crystallised Ca₀.₆Sr₀.₄O₁ and GaN(0001), with two interfaces", "formula": "Ca33Ga120Sr22H18N120O64", "method": "Quenched from the melt with the learned potential PET-MAD, and partly relaxed in r²SCAN with the channel's inner planes held. The barriers use this stack's line-up, HSE06 edges for the channel, and dielectric-dependent PBE0 edges for the vibrating glass. The channel is two mirrored halves, whose backs are capped with hydrogen and face each other across a gap.", "check_against_measurements": {"summary": "Barriers for holes were compared with 18 photoemission values from three groups, mostly of simple oxides on GaN. A change of insulator within one group's values was 0.63 eV off, against 1.03 eV for predicting no change, but among the metal oxides alone it was hardly better than predicting no change. Barriers for electrons failed the same check (1.6 eV off, no better than no change), and oxynitrides, the interface's own dipole and the other properties are unchecked.", "properties": {"barrier for holes": {"bar": "missed, with an error in a change of 0.63 eV, where 0.5 was allowed and predicting no change gives 1.03", "least_change_taken_as_resolved": "0.65 eV"}}, "failed": {"barrier for electrons": "an error in a change of 1.63 eV, against a bar of 0.50 and 1.60 for predicting no change"}}, "known_limit": "Against 12 measured cases on GaN and SiC, ten of this method's conduction edges were within about 0.8 eV, as often high as low. MgO's was about 3 eV too low, and that of an oxide of Al and Ti 1.5 eV too high. So a change in the barrier for electrons between insulators was no better than predicting none.", "caveats": ["By our own rule, a cell is partly crystallised if its cations' strongest Bragg peak is over half a perfect crystal's. Glassy ones have 0.15 to 0.4 of it, and some lie between.", "The hybrid's gaps of these glasses can miss those of real films by about 2 eV either way. Silica's is 9.9 eV against a measured 8.9 (Afanas'ev and Stesmans, 2000), and MgO's barriers on GaN are 2.3 eV for holes and 0.1 for electrons, against a measured 1.2 and 2.8 (Supardan and colleagues, 2019)."], "caution": "Some of these results are doubtful; see the notes after them.", "quench_ps": 13.8, "partly_crystallised": true, "strongest_bragg_peak_of_the_cations": 0.904, "barriers_ev": {"electrons": 0.808, "holes": 0.586}, "r2scan_gap_at_one_k_point_ev": 1.978, "largest_force_left_ev_angstrom": 0.154, "structure_from_learned_potential": {"lattice_angstrom": [[9.567, 5.524, 0.0], [-9.567, 5.524, 0.0], [0.0, 0.0, 51.545]], "sites_fractional": [["Ga", 0.9951, 0.4857, 0.547], ["Ga", 0.1677, 0.833, 0.5369], ["Ga", 0.999, 0.009, 0.5462], ["Ga", 0.1834, 0.3358, 0.5466], ["Ga", 0.3318, 0.674, 0.5466], ["Ga", 0.3266, 0.151, 0.5464], ["Ga", 0.5018, 0.4998, 0.5382], ["Ga", 0.66, 0.817, 0.5466], ["Ga", 0.5178, 0.0016, 0.5462], ["Ga", 0.6652, 0.3443, 0.5464], ["Ga", 0.8513, 0.6688, 0.5464], ["Ga", 0.8337, 0.1656, 0.5368], ["N", 0.1587, 0.6586, 0.5322], ["N", 0.3444, 0.9952, 0.5317], ["N", 0.1696, 0.1656, 0.5323], ["N", 0.338, 0.5098, 0.5318], ["N", 0.5023, 0.8302, 0.5324], ["N", 0.4908, 0.3249, 0.5321], ["N", 0.678, 0.6614, 0.5318], ["N", 0.8241, 0.991, 0.5321], ["N", 0.6705, 0.1777, 0.5318], ["N", 0.8375, 0.4982, 0.5324], ["N", 0.0041, 0.8438, 0.5316], ["N", 0.0101, 0.3287, 0.5319], ["Ga", 0.1657, 0.6634, 0.4938], ["Ga", 0.3368, 0.0016, 0.4936], ["Ga", 0.1671, 0.1667, 0.4947], ["Ga", 0.3323, 0.5013, 0.4937], ["Ga", 0.5002, 0.8328, 0.4947], ["Ga", 0.4988, 0.3305, 0.4938], ["Ga", 0.6698, 0.6677, 0.4937], ["Ga", 0.8321, 0.9965, 0.4937], ["Ga", 0.6649, 0.1682, 0.4935], ["Ga", 0.834, 0.4998, 0.4947], ["Ga", 0.9983, 0.8346, 0.4935], ["Ga", 0.0036, 0.3351, 0.4937], ["N", 0.0, 0.5, 0.4815], ["N", 0.1667, 0.8333, 0.4815], ["N", 0.0, 0.0, 0.4815], ["N", 0.1667, 0.3333, 0.4815], ["N", 0.3333, 0.6667, 0.4815], ["N", 0.3333, 0.1667, 0.4815], ["N", 0.5, 0.5, 0.4815], ["N", 0.6667, 0.8333, 0.4815], ["N", 0.5, 0.0, 0.4815], ["N", 0.6667, 0.3333, 0.4815], ["N", 0.8333, 0.6667, 0.4815], ["N", 0.8333, 0.1667, 0.4815], ["Ga", 0.0, 0.5, 0.4436], ["Ga", 0.1667, 0.8333, 0.4436], ["Ga", 0.0, 0.0, 0.4436], ["Ga", 0.1667, 0.3333, 0.4436], ["Ga", 0.3333, 0.6667, 0.4436], ["Ga", 0.3333, 0.1667, 0.4436], ["Ga", 0.5, 0.5, 0.4436], ["Ga", 0.6667, 0.8333, 0.4436], ["Ga", 0.5, 0.0, 0.4436], ["Ga", 0.6667, 0.3333, 0.4436], ["Ga", 0.8333, 0.6667, 0.4436], ["Ga", 0.8333, 0.1667, 0.4436], ["N", 0.1667, 0.6667, 0.4311], ["N", 0.3333, 1.0, 0.4311], ["N", 0.1667, 0.1667, 0.4311], ["N", 0.3333, 0.5, 0.4311], ["N", 0.5, 0.8333, 0.4311], ["N", 0.5, 0.3333, 0.4311], ["N", 0.6667, 0.6667, 0.4311], ["N", 0.8333, 1.0, 0.4311], ["N", 0.6667, 0.1667, 0.4311], ["N", 0.8333, 0.5, 0.4311], ["N", 0.0, 0.8333, 0.4311], ["N", 1.0, 0.3333, 0.4311], ["Ga", 0.1667, 0.6667, 0.3932], ["Ga", 0.3333, 1.0, 0.3932], ["Ga", 0.1667, 0.1667, 0.3932], ["Ga", 0.3333, 0.5, 0.3932], ["Ga", 0.5, 0.8333, 0.3932], ["Ga", 0.5, 0.3333, 0.3932], ["Ga", 0.6667, 0.6667, 0.3932], ["Ga", 0.8333, 1.0, 0.3932], ["Ga", 0.6667, 0.1667, 0.3932], ["Ga", 0.8333, 0.5, 0.3932], ["Ga", 0.0, 0.8333, 0.3932], ["Ga", 1.0, 0.3333, 0.3932], ["N", 0.0, 0.5, 0.3808], ["N", 0.1667, 0.8333, 0.3808], ["N", 0.0, 0.0, 0.3808], ["N", 0.1667, 0.3333, 0.3808], ["N", 0.3333, 0.6667, 0.3808], ["N", 0.3333, 0.1667, 0.3808], ["N", 0.5, 0.5, 0.3808], ["N", 0.6667, 0.8333, 0.3808], ["N", 0.5, 0.0, 0.3808], ["N", 0.6667, 0.3333, 0.3808], ["N", 0.8333, 0.6667, 0.3808], ["N", 0.8333, 0.1667, 0.3808], ["Ga", 0.0, 0.5, 0.3428], ["Ga", 0.1667, 0.8333, 0.3428], ["Ga", 0.0, 0.0, 0.3428], ["Ga", 0.1667, 0.3333, 0.3428], ["Ga", 0.3333, 0.6667, 0.3428], ["Ga", 0.3333, 0.1667, 0.3428], ["Ga", 0.5, 0.5, 0.3428], ["Ga", 0.6667, 0.8333, 0.3428], ["Ga", 0.5, 0.0, 0.3428], ["Ga", 0.6667, 0.3333, 0.3428], ["Ga", 0.8333, 0.6667, 0.3428], ["Ga", 0.8333, 0.1667, 0.3428], ["N", 0.1667, 0.6667, 0.3304], ["N", 0.3333, 1.0, 0.3304], ["N", 0.1667, 0.1667, 0.3304], ["N", 0.3333, 0.5, 0.3304], ["N", 0.5, 0.8333, 0.3304], ["N", 0.5, 0.3333, 0.3304], ["N", 0.6667, 0.6667, 0.3304], ["N", 0.8333, 1.0, 0.3304], ["N", 0.6667, 0.1667, 0.3304], ["N", 0.8333, 0.5, 0.3304], ["N", 0.0, 0.8333, 0.3304], ["N", 1.0, 0.3333, 0.3304], ["H", 0.3333, 1.0, 0.3106], ["H", 0.1667, 0.1667, 0.3106], ["H", 0.3333, 0.5, 0.3106], ["H", 0.5, 0.8333, 0.3106], ["H", 0.6667, 0.6667, 0.3106], ["H", 0.6667, 0.1667, 0.3106], ["H", 0.8333, 0.5, 0.3106], ["H", 0.0, 0.8333, 0.3106], ["H", 1.0, 0.3333, 0.3106], ["Ga", 0.0064, 0.5002, 0.9965], ["Ga", 0.1579, 0.8328, 0.9985], ["Ga", 0.0018, 0.0039, 0.9991], ["Ga", 0.1854, 0.3301, 0.0003], ["Ga", 0.3411, 0.671, 0.9959], ["Ga", 0.3374, 0.185, 0.0039], ["Ga", 0.4849, 0.4819, 0.004], ["Ga", 0.6669, 0.8301, 0.9997], ["Ga", 0.4968, 0.0018, 0.9975], ["Ga", 0.6718, 0.333, 0.9987], ["Ga", 0.8209, 0.655, 0.9994], ["Ga", 0.8353, 0.1652, 0.0064], ["N", 0.1718, 0.6702, 0.0101], ["N", 0.3305, 0.0063, 0.0106], ["N", 0.1631, 0.1617, 0.0151], ["N", 0.3308, 0.5063, 0.0134], ["N", 0.5013, 0.8375, 0.0112], ["N", 0.512, 0.3335, 0.0152], ["N", 0.655, 0.6573, 0.0127], ["N", 0.833, 0.9972, 0.013], ["N", 0.6669, 0.1639, 0.0123], ["N", 0.8396, 0.4972, 0.0118], ["N", 0.9889, 0.8292, 0.0115], ["N", 0.0094, 0.3317, 0.01], ["Ga", 0.1681, 0.6672, 0.0487], ["Ga", 0.3327, 0.9999, 0.0496], ["Ga", 0.1653, 0.1657, 0.0518], ["Ga", 0.3328, 0.5022, 0.0509], ["Ga", 0.4995, 0.8334, 0.0492], ["Ga", 0.5024, 0.3336, 0.0521], ["Ga", 0.666, 0.666, 0.0505], ["Ga", 0.8334, 0.9979, 0.051], ["Ga", 0.6644, 0.1661, 0.0506], ["Ga", 0.8345, 0.4998, 0.0495], ["Ga", 0.9986, 0.8326, 0.0496], ["Ga", 0.0032, 0.3358, 0.0501], ["N", 0.0, 0.5, 0.0628], ["N", 0.1667, 0.8333, 0.0628], ["N", 0.0, 0.0, 0.0628], ["N", 0.1667, 0.3333, 0.0628], ["N", 0.3333, 0.6667, 0.0628], ["N", 0.3333, 0.1667, 0.0628], ["N", 0.5, 0.5, 0.0628], ["N", 0.6667, 0.8333, 0.0628], ["N", 0.5, 0.0, 0.0628], ["N", 0.6667, 0.3333, 0.0628], ["N", 0.8333, 0.6667, 0.0628], ["N", 0.8333, 0.1667, 0.0628], ["Ga", 0.0, 0.5, 0.1008], ["Ga", 0.1667, 0.8333, 0.1008], ["Ga", 0.0, 0.0, 0.1008], ["Ga", 0.1667, 0.3333, 0.1008], ["Ga", 0.3333, 0.6667, 0.1008], ["Ga", 0.3333, 0.1667, 0.1008], ["Ga", 0.5, 0.5, 0.1008], ["Ga", 0.6667, 0.8333, 0.1008], ["Ga", 0.5, 0.0, 0.1008], ["Ga", 0.6667, 0.3333, 0.1008], ["Ga", 0.8333, 0.6667, 0.1008], ["Ga", 0.8333, 0.1667, 0.1008], ["N", 0.1667, 0.6667, 0.1132], ["N", 0.3333, 1.0, 0.1132], ["N", 0.1667, 0.1667, 0.1132], ["N", 0.3333, 0.5, 0.1132], ["N", 0.5, 0.8333, 0.1132], ["N", 0.5, 0.3333, 0.1132], ["N", 0.6667, 0.6667, 0.1132], ["N", 0.8333, 1.0, 0.1132], ["N", 0.6667, 0.1667, 0.1132], ["N", 0.8333, 0.5, 0.1132], ["N", 0.0, 0.8333, 0.1132], ["N", 1.0, 0.3333, 0.1132], ["Ga", 0.1667, 0.6667, 0.1512], ["Ga", 0.3333, 1.0, 0.1512], ["Ga", 0.1667, 0.1667, 0.1512], ["Ga", 0.3333, 0.5, 0.1512], ["Ga", 0.5, 0.8333, 0.1512], ["Ga", 0.5, 0.3333, 0.1512], ["Ga", 0.6667, 0.6667, 0.1512], ["Ga", 0.8333, 1.0, 0.1512], ["Ga", 0.6667, 0.1667, 0.1512], ["Ga", 0.8333, 0.5, 0.1512], ["Ga", 0.0, 0.8333, 0.1512], ["Ga", 1.0, 0.3333, 0.1512], ["N", 0.0, 0.5, 0.1636], ["N", 0.1667, 0.8333, 0.1636], ["N", 0.0, 0.0, 0.1636], ["N", 0.1667, 0.3333, 0.1636], ["N", 0.3333, 0.6667, 0.1636], ["N", 0.3333, 0.1667, 0.1636], ["N", 0.5, 0.5, 0.1636], ["N", 0.6667, 0.8333, 0.1636], ["N", 0.5, 0.0, 0.1636], ["N", 0.6667, 0.3333, 0.1636], ["N", 0.8333, 0.6667, 0.1636], ["N", 0.8333, 0.1667, 0.1636], ["Ga", 0.0, 0.5, 0.2015], ["Ga", 0.1667, 0.8333, 0.2015], ["Ga", 0.0, 0.0, 0.2015], ["Ga", 0.1667, 0.3333, 0.2015], ["Ga", 0.3333, 0.6667, 0.2015], ["Ga", 0.3333, 0.1667, 0.2015], ["Ga", 0.5, 0.5, 0.2015], ["Ga", 0.6667, 0.8333, 0.2015], ["Ga", 0.5, 0.0, 0.2015], ["Ga", 0.6667, 0.3333, 0.2015], ["Ga", 0.8333, 0.6667, 0.2015], ["Ga", 0.8333, 0.1667, 0.2015], ["N", 0.1667, 0.6667, 0.214], ["N", 0.3333, 1.0, 0.214], ["N", 0.1667, 0.1667, 0.214], ["N", 0.3333, 0.5, 0.214], ["N", 0.5, 0.8333, 0.214], ["N", 0.5, 0.3333, 0.214], ["N", 0.6667, 0.6667, 0.214], ["N", 0.8333, 1.0, 0.214], ["N", 0.6667, 0.1667, 0.214], ["N", 0.8333, 0.5, 0.214], ["N", 0.0, 0.8333, 0.214], ["N", 1.0, 0.3333, 0.214], ["H", 0.3333, 1.0, 0.2338], ["H", 0.1667, 0.1667, 0.2338], ["H", 0.3333, 0.5, 0.2338], ["H", 0.5, 0.8333, 0.2338], ["H", 0.6667, 0.6667, 0.2338], ["H", 0.6667, 0.1667, 0.2338], ["H", 0.8333, 0.5, 0.2338], ["H", 0.0, 0.8333, 0.2338], ["H", 1.0, 0.3333, 0.2338], ["O", 0.9299, 0.6965, 0.579], ["O", 0.0739, 0.2366, 0.7903], ["O", 0.6639, 0.6936, 0.9115], ["Sr", 0.2964, 0.7147, 0.6583], ["O", 0.7246, 0.5947, 0.6321], ["O", 0.6361, 0.0426, 0.7372], ["Sr", 0.9593, 0.3817, 0.6583], ["O", 0.7396, 0.0656, 0.921], ["O", 0.1862, 0.8861, 0.8494], ["Sr", 0.7656, 0.9075, 0.8841], ["Ca", 0.5605, 0.876, 0.9422], ["O", 0.9714, 0.42, 0.5805], ["Sr", 0.2187, 0.4773, 0.7757], ["Sr", 0.7349, 0.2671, 0.8678], ["O", 0.5223, 0.1675, 0.6859], ["Ca", 0.5687, 0.6025, 0.9484], ["O", 0.6336, 0.7198, 0.7389], ["Ca", 0.4139, 0.6014, 0.714], ["Ca", 0.6292, 0.3826, 0.6586], ["O", 0.3048, 0.7025, 0.5807], ["O", 0.7374, 0.2689, 0.6322], ["Sr", 0.0758, 0.2668, 0.7143], ["Ca", 0.6229, 0.3621, 0.8175], ["Ca", 0.7614, 0.5749, 0.8876], ["Ca", 0.8262, 0.4729, 0.765], ["O", 0.0309, 0.0591, 0.9652], ["O", 0.069, 0.6117, 0.6315], ["O", 0.7358, 0.9424, 0.6331], ["O", 0.6561, 0.0002, 0.8558], ["Ca", 0.7409, 0.933, 0.7128], ["O", 0.5163, 0.4903, 0.6869], ["Ca", 0.7406, 0.2664, 0.7112], ["O", 0.3007, 0.7143, 0.7427], ["Sr", 0.52, 0.1555, 0.7634], ["Ca", 0.6193, 0.0484, 0.8157], ["O", 0.8457, 0.4898, 0.6849], ["Sr", 0.85, 0.162, 0.6021], ["O", 0.3152, 0.9458, 0.9099], ["Ca", 0.6506, 0.7211, 0.8163], ["O", 0.4149, 0.2601, 0.791], ["O", 0.742, 0.9298, 0.7945], ["O", 0.6277, 0.7434, 0.5796], ["Ca", 0.4114, 0.2734, 0.712], ["O", 0.2927, 0.0798, 0.5794], ["O", 0.4545, 0.6181, 0.7911], ["Ca", 0.8637, 0.8221, 0.7651], ["O", 0.1765, 0.8304, 0.6853], ["O", 0.2867, 0.0418, 0.7385], ["O", 0.7295, 0.2667, 0.7923], ["Ca", 0.8302, 0.4885, 0.9415], ["O", 0.7846, 0.4861, 0.8492], ["Ca", 0.5175, 0.815, 0.7669], ["O", 0.3419, 0.3316, 0.9779], ["O", 0.0022, 0.0109, 0.906], ["Ca", 0.3119, 0.0467, 0.8172], ["O", 0.9679, 0.6839, 0.9114], ["Ca", 0.9567, 0.0446, 0.6587], ["Sr", 0.2972, 0.3817, 0.6586], ["Ca", 0.2902, 0.046, 0.6586], ["O", 0.9708, 0.7097, 0.7444], ["O", 0.012, 0.4919, 0.9613], ["Sr", 0.0771, 0.601, 0.7154], ["O", 0.136, 0.8412, 0.9636], ["Ca", 0.9673, 0.7212, 0.659], ["Sr", 0.2905, 0.0581, 0.9469], ["Ca", 0.1817, 0.4947, 0.6035], ["O", 0.9453, 0.3791, 0.7402], ["O", 0.5249, 0.8186, 0.6856], ["O", 0.642, 0.3859, 0.5799], ["O", 0.1889, 0.1533, 0.6864], ["Ca", 0.5195, 0.4952, 0.6055], ["O", 0.3769, 0.6696, 0.9606], ["Ca", 0.1985, 0.159, 0.7677], ["Sr", 0.7415, 0.6056, 0.712], ["Sr", 0.1795, 0.696, 0.9368], ["O", 0.518, 0.1554, 0.841], ["O", 0.4806, 0.0027, 0.9621], ["O", 0.0844, 0.9375, 0.7925], ["Sr", 0.4128, 0.9346, 0.7114], ["Sr", 0.1801, 0.8268, 0.6023], ["Ca", 0.9608, 0.1407, 0.9327], ["O", 0.2546, 0.3661, 0.5798], ["Ca", 0.6215, 0.1738, 0.9321], ["O", 0.4115, 0.2822, 0.6314], ["Ca", 0.201, 0.8486, 0.765], ["O", 0.7675, 0.616, 0.9654], ["O", 0.5933, 0.0253, 0.5789], ["Ca", 0.5124, 0.8241, 0.6047], ["O", 0.6338, 0.3821, 0.7385], ["Sr", 0.8555, 0.16, 0.7672], ["O", 0.3106, 0.3819, 0.7409], ["O", 0.4093, 0.943, 0.7914], ["Ca", 0.8465, 0.4974, 0.605], ["Ca", 0.6335, 0.0495, 0.658], ["O", 0.8557, 0.8298, 0.6836], ["O", 0.0655, 0.2631, 0.6313], ["Ca", 0.0799, 0.9455, 0.7117], ["Ca", 0.5233, 0.4867, 0.7677], ["O", 0.9752, 0.0441, 0.58], ["Sr", 0.4134, 0.9465, 0.868], ["O", 0.7409, 0.5976, 0.7923], ["O", 0.6539, 0.3121, 0.9643], ["Sr", 0.9065, 0.8283, 0.942], ["O", 0.8452, 0.1523, 0.6858], ["O", 0.4161, 0.6048, 0.6304], ["O", 0.1947, 0.4956, 0.6879], ["O", 0.7035, 0.3619, 0.9063], ["O", 0.8349, 0.8126, 0.8464], ["Ca", 0.1008, 0.8886, 0.8887], ["Ca", 0.6283, 0.7168, 0.6587], ["Sr", 0.5135, 0.1631, 0.6048], ["Sr", 0.9543, 0.7073, 0.8283], ["O", 0.0779, 0.9414, 0.633], ["O", 0.4048, 0.9398, 0.6332], ["Sr", 0.9664, 0.0345, 0.8195], ["Ca", 0.179, 0.1643, 0.6048], ["O", 0.6946, 0.8295, 0.965], ["Sr", 0.8448, 0.8261, 0.6052], ["O", 0.9596, 0.0266, 0.738]]}, "structure_after_r2scan": {"lattice_angstrom": [[9.567, 5.524, 0.0], [-9.567, 5.524, 0.0], [0.0, 0.0, 51.545]], "sites_fractional": [["Ga", 0.9933, 0.4871, 0.5469], ["Ga", 0.1673, 0.8336, 0.5378], ["Ga", 0.9979, 0.0103, 0.5464], ["Ga", 0.1819, 0.3376, 0.5467], ["Ga", 0.3308, 0.6751, 0.5468], ["Ga", 0.3249, 0.1525, 0.5464], ["Ga", 0.5015, 0.5004, 0.5392], ["Ga", 0.658, 0.8179, 0.5465], ["Ga", 0.5159, 0.0032, 0.5463], ["Ga", 0.664, 0.3452, 0.5464], ["Ga", 0.8492, 0.6703, 0.5465], ["Ga", 0.8336, 0.1661, 0.5377], ["N", 0.1577, 0.6594, 0.5321], ["N", 0.3428, 0.9965, 0.5318], ["N", 0.1683, 0.1673, 0.5323], ["N", 0.3381, 0.5109, 0.532], ["N", 0.5011, 0.832, 0.5324], ["N", 0.4898, 0.3258, 0.532], ["N", 0.6763, 0.6626, 0.5319], ["N", 0.8231, 0.9916, 0.532], ["N", 0.6706, 0.1786, 0.5319], ["N", 0.8361, 0.5, 0.5324], ["N", 0.0041, 0.8449, 0.5318], ["N", 0.0087, 0.33, 0.532], ["Ga", 0.1655, 0.6636, 0.494], ["Ga", 0.3366, 0.0015, 0.4938], ["Ga", 0.1669, 0.167, 0.4948], ["Ga", 0.3326, 0.5016, 0.4941], ["Ga", 0.5, 0.833, 0.4949], ["Ga", 0.4985, 0.3308, 0.494], ["Ga", 0.6695, 0.6676, 0.494], ["Ga", 0.8318, 0.9967, 0.4939], ["Ga", 0.6653, 0.1685, 0.4939], ["Ga", 0.8338, 0.5001, 0.4949], ["Ga", 0.9985, 0.8349, 0.4938], ["Ga", 0.0034, 0.335, 0.494], ["N", 0.0, 0.5, 0.4815], ["N", 0.1667, 0.8333, 0.4815], ["N", 0.0, 0.0, 0.4815], ["N", 0.1667, 0.3333, 0.4815], ["N", 0.3333, 0.6667, 0.4815], ["N", 0.3333, 0.1667, 0.4815], ["N", 0.5, 0.5, 0.4815], ["N", 0.6667, 0.8333, 0.4815], ["N", 0.5, 0.0, 0.4815], ["N", 0.6667, 0.3333, 0.4815], ["N", 0.8333, 0.6667, 0.4815], ["N", 0.8333, 0.1667, 0.4815], ["Ga", 0.0, 0.5, 0.4436], ["Ga", 0.1667, 0.8333, 0.4436], ["Ga", 0.0, 0.0, 0.4436], ["Ga", 0.1667, 0.3333, 0.4436], ["Ga", 0.3333, 0.6667, 0.4436], ["Ga", 0.3333, 0.1667, 0.4436], ["Ga", 0.5, 0.5, 0.4436], ["Ga", 0.6667, 0.8333, 0.4436], ["Ga", 0.5, 0.0, 0.4436], ["Ga", 0.6667, 0.3333, 0.4436], ["Ga", 0.8333, 0.6667, 0.4436], ["Ga", 0.8333, 0.1667, 0.4436], ["N", 0.1667, 0.6667, 0.4311], ["N", 0.3333, 1.0, 0.4311], ["N", 0.1667, 0.1667, 0.4311], ["N", 0.3333, 0.5, 0.4311], ["N", 0.5, 0.8333, 0.4311], ["N", 0.5, 0.3333, 0.4311], ["N", 0.6667, 0.6667, 0.4311], ["N", 0.8333, 1.0, 0.4311], ["N", 0.6667, 0.1667, 0.4311], ["N", 0.8333, 0.5, 0.4311], ["N", 0.0, 0.8333, 0.4311], ["N", 1.0, 0.3333, 0.4311], ["Ga", 0.1667, 0.6667, 0.3932], ["Ga", 0.3333, 1.0, 0.3932], ["Ga", 0.1667, 0.1667, 0.3932], ["Ga", 0.3333, 0.5, 0.3932], ["Ga", 0.5, 0.8333, 0.3932], ["Ga", 0.5, 0.3333, 0.3932], ["Ga", 0.6667, 0.6667, 0.3932], ["Ga", 0.8333, 1.0, 0.3932], ["Ga", 0.6667, 0.1667, 0.3932], ["Ga", 0.8333, 0.5, 0.3932], ["Ga", 0.0, 0.8333, 0.3932], ["Ga", 1.0, 0.3333, 0.3932], ["N", 0.0, 0.5, 0.3808], ["N", 0.1667, 0.8333, 0.3808], ["N", 0.0, 0.0, 0.3808], ["N", 0.1667, 0.3333, 0.3808], ["N", 0.3333, 0.6667, 0.3808], ["N", 0.3333, 0.1667, 0.3808], ["N", 0.5, 0.5, 0.3808], ["N", 0.6667, 0.8333, 0.3808], ["N", 0.5, 0.0, 0.3808], ["N", 0.6667, 0.3333, 0.3808], ["N", 0.8333, 0.6667, 0.3808], ["N", 0.8333, 0.1667, 0.3808], ["Ga", 0.0, 0.5, 0.3428], ["Ga", 0.1667, 0.8333, 0.3428], ["Ga", 0.0, 0.0, 0.3428], ["Ga", 0.1667, 0.3333, 0.3428], ["Ga", 0.3333, 0.6667, 0.3428], ["Ga", 0.3333, 0.1667, 0.3428], ["Ga", 0.5, 0.5, 0.3428], ["Ga", 0.6667, 0.8333, 0.3428], ["Ga", 0.5, 0.0, 0.3428], ["Ga", 0.6667, 0.3333, 0.3428], ["Ga", 0.8333, 0.6667, 0.3428], ["Ga", 0.8333, 0.1667, 0.3428], ["N", 0.1667, 0.6667, 0.3304], ["N", 0.3333, 1.0, 0.3304], ["N", 0.1667, 0.1667, 0.3304], ["N", 0.3333, 0.5, 0.3304], ["N", 0.5, 0.8333, 0.3304], ["N", 0.5, 0.3333, 0.3304], ["N", 0.6667, 0.6667, 0.3304], ["N", 0.8333, 1.0, 0.3304], ["N", 0.6667, 0.1667, 0.3304], ["N", 0.8333, 0.5, 0.3304], ["N", 0.0, 0.8333, 0.3304], ["N", 1.0, 0.3333, 0.3304], ["H", 0.3333, 1.0, 0.3106], ["H", 0.1667, 0.1667, 0.3106], ["H", 0.3333, 0.5, 0.3106], ["H", 0.5, 0.8333, 0.3106], ["H", 0.6667, 0.6667, 0.3106], ["H", 0.6667, 0.1667, 0.3106], ["H", 0.8333, 0.5, 0.3106], ["H", 0.0, 0.8333, 0.3106], ["H", 1.0, 0.3333, 0.3106], ["Ga", 0.0079, 0.504, 0.9961], ["Ga", 0.1591, 0.8401, 0.9984], ["Ga", 0.9993, 0.0051, 0.9999], ["Ga", 0.1832, 0.3266, 0.9996], ["Ga", 0.3409, 0.6702, 0.9959], ["Ga", 0.3378, 0.1825, 0.0027], ["Ga", 0.4869, 0.4833, 0.0042], ["Ga", 0.6665, 0.8315, 0.0002], ["Ga", 0.4958, 0.9991, 0.9975], ["Ga", 0.6728, 0.3316, 0.9987], ["Ga", 0.8196, 0.654, 0.9992], ["Ga", 0.835, 0.1663, 0.0064], ["N", 0.1728, 0.6744, 0.0097], ["N", 0.332, 0.007, 0.0111], ["N", 0.1646, 0.1612, 0.0151], ["N", 0.3299, 0.5024, 0.0129], ["N", 0.5004, 0.8355, 0.0117], ["N", 0.5111, 0.3331, 0.0146], ["N", 0.6556, 0.6582, 0.0128], ["N", 0.8319, 0.9984, 0.0136], ["N", 0.6658, 0.1626, 0.0126], ["N", 0.8398, 0.4977, 0.0118], ["N", 0.9868, 0.8296, 0.0116], ["N", 0.0097, 0.3335, 0.0097], ["Ga", 0.1684, 0.6683, 0.0484], ["Ga", 0.333, 0.0002, 0.0495], ["Ga", 0.1659, 0.1658, 0.0517], ["Ga", 0.3324, 0.5018, 0.0506], ["Ga", 0.4994, 0.8333, 0.0493], ["Ga", 0.5022, 0.3331, 0.0517], ["Ga", 0.6662, 0.6661, 0.0505], ["Ga", 0.8332, 0.9981, 0.0512], ["Ga", 0.664, 0.1657, 0.0505], ["Ga", 0.8346, 0.4999, 0.0494], ["Ga", 0.9981, 0.8324, 0.0495], ["Ga", 0.0036, 0.3362, 0.0499], ["N", 0.0, 0.5, 0.0628], ["N", 0.1667, 0.8333, 0.0628], ["N", 0.0, 0.0, 0.0628], ["N", 0.1667, 0.3333, 0.0628], ["N", 0.3333, 0.6667, 0.0628], ["N", 0.3333, 0.1667, 0.0628], ["N", 0.5, 0.5, 0.0628], ["N", 0.6667, 0.8333, 0.0628], ["N", 0.5, 0.0, 0.0628], ["N", 0.6667, 0.3333, 0.0628], ["N", 0.8333, 0.6667, 0.0628], ["N", 0.8333, 0.1667, 0.0628], ["Ga", 0.0, 0.5, 0.1008], ["Ga", 0.1667, 0.8333, 0.1008], ["Ga", 0.0, 0.0, 0.1008], ["Ga", 0.1667, 0.3333, 0.1008], ["Ga", 0.3333, 0.6667, 0.1008], ["Ga", 0.3333, 0.1667, 0.1008], ["Ga", 0.5, 0.5, 0.1008], ["Ga", 0.6667, 0.8333, 0.1008], ["Ga", 0.5, 0.0, 0.1008], ["Ga", 0.6667, 0.3333, 0.1008], ["Ga", 0.8333, 0.6667, 0.1008], ["Ga", 0.8333, 0.1667, 0.1008], ["N", 0.1667, 0.6667, 0.1132], ["N", 0.3333, 1.0, 0.1132], ["N", 0.1667, 0.1667, 0.1132], ["N", 0.3333, 0.5, 0.1132], ["N", 0.5, 0.8333, 0.1132], ["N", 0.5, 0.3333, 0.1132], ["N", 0.6667, 0.6667, 0.1132], ["N", 0.8333, 1.0, 0.1132], ["N", 0.6667, 0.1667, 0.1132], ["N", 0.8333, 0.5, 0.1132], ["N", 0.0, 0.8333, 0.1132], ["N", 1.0, 0.3333, 0.1132], ["Ga", 0.1667, 0.6667, 0.1512], ["Ga", 0.3333, 1.0, 0.1512], ["Ga", 0.1667, 0.1667, 0.1512], ["Ga", 0.3333, 0.5, 0.1512], ["Ga", 0.5, 0.8333, 0.1512], ["Ga", 0.5, 0.3333, 0.1512], ["Ga", 0.6667, 0.6667, 0.1512], ["Ga", 0.8333, 1.0, 0.1512], ["Ga", 0.6667, 0.1667, 0.1512], ["Ga", 0.8333, 0.5, 0.1512], ["Ga", 0.0, 0.8333, 0.1512], ["Ga", 1.0, 0.3333, 0.1512], ["N", 0.0, 0.5, 0.1636], ["N", 0.1667, 0.8333, 0.1636], ["N", 0.0, 0.0, 0.1636], ["N", 0.1667, 0.3333, 0.1636], ["N", 0.3333, 0.6667, 0.1636], ["N", 0.3333, 0.1667, 0.1636], ["N", 0.5, 0.5, 0.1636], ["N", 0.6667, 0.8333, 0.1636], ["N", 0.5, 0.0, 0.1636], ["N", 0.6667, 0.3333, 0.1636], ["N", 0.8333, 0.6667, 0.1636], ["N", 0.8333, 0.1667, 0.1636], ["Ga", 0.0, 0.5, 0.2015], ["Ga", 0.1667, 0.8333, 0.2015], ["Ga", 0.0, 0.0, 0.2015], ["Ga", 0.1667, 0.3333, 0.2015], ["Ga", 0.3333, 0.6667, 0.2015], ["Ga", 0.3333, 0.1667, 0.2015], ["Ga", 0.5, 0.5, 0.2015], ["Ga", 0.6667, 0.8333, 0.2015], ["Ga", 0.5, 0.0, 0.2015], ["Ga", 0.6667, 0.3333, 0.2015], ["Ga", 0.8333, 0.6667, 0.2015], ["Ga", 0.8333, 0.1667, 0.2015], ["N", 0.1667, 0.6667, 0.214], ["N", 0.3333, 1.0, 0.214], ["N", 0.1667, 0.1667, 0.214], ["N", 0.3333, 0.5, 0.214], ["N", 0.5, 0.8333, 0.214], ["N", 0.5, 0.3333, 0.214], ["N", 0.6667, 0.6667, 0.214], ["N", 0.8333, 1.0, 0.214], ["N", 0.6667, 0.1667, 0.214], ["N", 0.8333, 0.5, 0.214], ["N", 0.0, 0.8333, 0.214], ["N", 1.0, 0.3333, 0.214], ["H", 0.3333, 1.0, 0.2338], ["H", 0.1667, 0.1667, 0.2338], ["H", 0.3333, 0.5, 0.2338], ["H", 0.5, 0.8333, 0.2338], ["H", 0.6667, 0.6667, 0.2338], ["H", 0.6667, 0.1667, 0.2338], ["H", 0.8333, 0.5, 0.2338], ["H", 0.0, 0.8333, 0.2338], ["H", 1.0, 0.3333, 0.2338], ["O", 0.9234, 0.7009, 0.5794], ["O", 0.0648, 0.248, 0.79], ["O", 0.6548, 0.7071, 0.9125], ["Sr", 0.2888, 0.7217, 0.6586], ["O", 0.7175, 0.6009, 0.6321], ["O", 0.6269, 0.0522, 0.7372], ["Sr", 0.9515, 0.3885, 0.6586], ["O", 0.7235, 0.069, 0.9202], ["O", 0.1772, 0.8937, 0.8494], ["Sr", 0.7566, 0.919, 0.8839], ["Ca", 0.5618, 0.8732, 0.9415], ["O", 0.9661, 0.4238, 0.5805], ["Sr", 0.2106, 0.4884, 0.7747], ["Sr", 0.7227, 0.2737, 0.8681], ["O", 0.5126, 0.1751, 0.6858], ["Ca", 0.5613, 0.6034, 0.9489], ["O", 0.6245, 0.7287, 0.7389], ["Ca", 0.4061, 0.6099, 0.7139], ["Ca", 0.6213, 0.3898, 0.6588], ["O", 0.3007, 0.7067, 0.5805], ["O", 0.7305, 0.2758, 0.6322], ["Sr", 0.0664, 0.2746, 0.7143], ["Ca", 0.6122, 0.3721, 0.8176], ["Ca", 0.7486, 0.5789, 0.8884], ["Ca", 0.8167, 0.4823, 0.765], ["O", 0.0187, 0.0716, 0.9665], ["O", 0.0616, 0.6168, 0.6315], ["O", 0.7277, 0.9477, 0.6329], ["O", 0.6465, 0.0128, 0.8566], ["Ca", 0.7319, 0.9423, 0.7128], ["O", 0.5081, 0.4991, 0.6867], ["Ca", 0.7311, 0.2749, 0.7112], ["O", 0.2915, 0.7235, 0.7428], ["Sr", 0.51, 0.1654, 0.7634], ["Ca", 0.6078, 0.0578, 0.8158], ["O", 0.8376, 0.498, 0.6848], ["Sr", 0.8424, 0.1667, 0.603], ["O", 0.3014, 0.9689, 0.9103], ["Ca", 0.6412, 0.7318, 0.816], ["O", 0.4056, 0.27, 0.7909], ["O", 0.7313, 0.9405, 0.7946], ["O", 0.6214, 0.7456, 0.5796], ["Ca", 0.4024, 0.2817, 0.7121], ["O", 0.2872, 0.0833, 0.5795], ["O", 0.4456, 0.6285, 0.7911], ["Ca", 0.8548, 0.8325, 0.7648], ["O", 0.1687, 0.8381, 0.6852], ["O", 0.2776, 0.0511, 0.7385], ["O", 0.7178, 0.2761, 0.7925], ["Ca", 0.8287, 0.486, 0.9409], ["O", 0.7731, 0.4957, 0.85], ["Ca", 0.5088, 0.8254, 0.7668], ["O", 0.335, 0.3204, 0.9761], ["O", 0.0115, 0.0291, 0.9103], ["Ca", 0.3004, 0.0548, 0.8169], ["O", 0.9584, 0.6922, 0.9118], ["Ca", 0.9504, 0.0515, 0.6591], ["Sr", 0.289, 0.3881, 0.6588], ["Ca", 0.2827, 0.0534, 0.659], ["O", 0.9614, 0.7204, 0.744], ["O", 0.0198, 0.5089, 0.9609], ["Sr", 0.0678, 0.6097, 0.7154], ["O", 0.1325, 0.8674, 0.9643], ["Ca", 0.9588, 0.7272, 0.6593], ["Sr", 0.2291, 0.0872, 0.9426], ["Ca", 0.1752, 0.4994, 0.6037], ["O", 0.9348, 0.3879, 0.7403], ["O", 0.5172, 0.8283, 0.6855], ["O", 0.6382, 0.3894, 0.5796], ["O", 0.1785, 0.1603, 0.6862], ["Ca", 0.5117, 0.5021, 0.6061], ["O", 0.3787, 0.6668, 0.9609], ["Ca", 0.1894, 0.1694, 0.7677], ["Sr", 0.7328, 0.6141, 0.712], ["Sr", 0.1886, 0.7305, 0.9383], ["O", 0.5065, 0.1654, 0.8411], ["O", 0.4777, 0.9888, 0.9625], ["O", 0.0743, 0.948, 0.7927], ["Sr", 0.4037, 0.9433, 0.7116], ["Sr", 0.1739, 0.8334, 0.6032], ["Ca", 0.9377, 0.1456, 0.9345], ["O", 0.2495, 0.3707, 0.58], ["Ca", 0.5863, 0.1641, 0.9321], ["O", 0.4036, 0.2882, 0.6314], ["Ca", 0.1911, 0.8576, 0.765], ["O", 0.7609, 0.6116, 0.9654], ["O", 0.5869, 0.0298, 0.5793], ["Ca", 0.5065, 0.8293, 0.6049], ["O", 0.6244, 0.3913, 0.7385], ["Sr", 0.8451, 0.1702, 0.7671], ["O", 0.3017, 0.3914, 0.7408], ["O", 0.4002, 0.9537, 0.7913], ["Ca", 0.8402, 0.5019, 0.6051], ["Ca", 0.6254, 0.055, 0.6584], ["O", 0.8475, 0.8373, 0.6835], ["O", 0.0588, 0.2696, 0.6313], ["Ca", 0.0705, 0.9531, 0.7118], ["Ca", 0.514, 0.4966, 0.7677], ["O", 0.9707, 0.0486, 0.5797], ["Sr", 0.4037, 0.9623, 0.8687], ["O", 0.7317, 0.6079, 0.7929], ["O", 0.6655, 0.3076, 0.9645], ["Sr", 0.8951, 0.8284, 0.9425], ["O", 0.8365, 0.1596, 0.6857], ["O", 0.4083, 0.6113, 0.6305], ["O", 0.1858, 0.5033, 0.6878], ["O", 0.6858, 0.3642, 0.9069], ["O", 0.8278, 0.8282, 0.8471], ["Ca", 0.0892, 0.8954, 0.8881], ["Ca", 0.6208, 0.7242, 0.659], ["Sr", 0.5071, 0.1687, 0.6052], ["Sr", 0.9419, 0.7173, 0.8284], ["O", 0.0705, 0.9479, 0.633], ["O", 0.3972, 0.9457, 0.6331], ["Sr", 0.9553, 0.0463, 0.8189], ["Ca", 0.1732, 0.1692, 0.605], ["O", 0.6958, 0.8331, 0.9656], ["Sr", 0.8388, 0.8314, 0.6056], ["O", 0.9505, 0.0368, 0.738]]}, "definitions": "The barrier for holes is the channel's valence edge less the insulator's, and that for electrons is the insulator's conduction edge less the channel's. By our own rule, the glass's valence edge passes over one filled level for every 20 anions, which in oxides usually puts it 0.2 to 0.7 eV under the highest, and with nitrogen can put it further. Its conduction edge passes over up to as many empty levels that are spread over fewer than ten atoms.", "notes_on_the_results": {"caveats": ["Half or more of this design's stacks partly crystallised, so its mean barriers aren't those of a wholly amorphous insulator."]}, "run_times": ["r²SCAN and HSE06 on the channel's crystal (4 atoms): 11 s on 16 vCPUs (Intel Xeon).", "melt, quench and vibrations of the glass with PET-MAD, 6 runs (110 atoms): 2,472 to 2,746 s each on 4 vCPUs (AMD EPYC).", "r²SCAN relaxation of the glass in the DFT code, 6 runs (110 atoms): 122 to 479 s each on 16 vCPUs (AMD EPYC, Intel Xeon).", "levels of the glass in the DFT code, once with HSE06 and twice with dielectric-dependent PBE0, 6 runs (110 atoms): 373 to 615 s each on 16 vCPUs (AMD EPYC, Intel Xeon).", "melt and quench of the insulator on the channel with PET-MAD, 10 runs (287 atoms): 620 to 2,067 s each on 16 vCPUs (AMD EPYC, Intel Xeon).", "r²SCAN relaxation of the stack in the DFT code, 10 runs (377 atoms): 573 to 1,447 s each on 16 vCPUs (AMD EPYC, Intel Xeon)."]}